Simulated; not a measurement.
{"material": "amorphous Zr₀.₉Ta₀.₁O₂.₀₅ on 4H-SiC", "family": "amorphous insulators on GaN and silicon carbide", "design": {"channel": "4H-SiC", "host": "Zr", "guest": "Ta", "share": 0.1, "nitrogen": 0}, "what": "one periodic stack of amorphous Zr₀.₉Ta₀.₁O₂.₀₅ and 4H-SiC(0001), with two interfaces", "formula": "Ta4Zr31C120H24O84Si120", "method": "Quenched from the melt with the learned potential PET-MAD, and partly relaxed in r²SCAN with the channel's inner planes held. The barriers use this stack's line-up, HSE06 edges for the channel, and dielectric-dependent PBE0 edges for the vibrating glass. The channel is two mirrored halves, whose backs are capped with hydrogen and face each other across a gap.", "check_against_measurements": {"summary": "Barriers for holes were compared with 18 photoemission values from three groups, mostly of simple oxides on GaN. A change of insulator within one group's values was 0.63 eV off, against 1.03 eV for predicting no change, but among the metal oxides alone it was hardly better than predicting no change. Barriers for electrons failed the same check (1.6 eV off, no better than no change), and oxynitrides, the interface's own dipole and the other properties are unchecked.", "properties": {"barrier for holes": {"bar": "missed, with an error in a change of 0.63 eV, where 0.5 was allowed and predicting no change gives 1.03", "least_change_taken_as_resolved": "0.65 eV"}}, "failed": {"barrier for electrons": "an error in a change of 1.63 eV, against a bar of 0.50 and 1.60 for predicting no change"}}, "known_limit": "Against 12 measured cases on GaN and SiC, ten of this method's conduction edges were within about 0.8 eV, as often high as low. MgO's was about 3 eV too low, and that of an oxide of Al and Ti 1.5 eV too high. So a change in the barrier for electrons between insulators was no better than predicting none.", "caveats": ["By our own rule, a cell is partly crystallised if its cations' strongest Bragg peak is over half a perfect crystal's. Glassy ones have 0.15 to 0.4 of it, and some lie between.", "The hybrid's gaps of these glasses can miss those of real films by about 2 eV either way. Silica's is 9.9 eV against a measured 8.9 (Afanas'ev and Stesmans, 2000), and MgO's barriers on GaN are 2.3 eV for holes and 0.1 for electrons, against a measured 1.2 and 2.8 (Supardan and colleagues, 2019)."], "quench_ps": 13.8, "partly_crystallised": false, "strongest_bragg_peak_of_the_cations": 0.256, "barriers_ev": {"electrons": 0.019, "holes": 2.291}, "r2scan_gap_at_one_k_point_ev": 2.386, "largest_force_left_ev_angstrom": 0.046, "structure_from_learned_potential": {"lattice_angstrom": [[9.228, 5.328, 0.0], [-9.228, 5.328, 0.0], [0.0, 0.0, 46.371]], "sites_fractional": [["Si", 0.9962, 0.499, 0.591], ["Si", 0.1653, 0.8322, 0.5909], ["Si", 0.9972, 0.9971, 0.592], ["Si", 0.1636, 0.3352, 0.5923], ["Si", 0.3307, 0.6632, 0.5896], ["Si", 0.3312, 0.1643, 0.5918], ["Si", 0.4971, 0.497, 0.5901], ["Si", 0.6632, 0.8303, 0.5909], ["Si", 0.4966, 0.9973, 0.5918], ["Si", 0.6607, 0.329, 0.5931], ["Si", 0.8315, 0.6673, 0.5905], ["Si", 0.8318, 0.167, 0.5906], ["C", 0.1645, 0.6656, 0.5771], ["C", 0.3317, 0.9983, 0.5775], ["C", 0.1636, 0.1657, 0.5791], ["C", 0.331, 0.4975, 0.5769], ["C", 0.4984, 0.8322, 0.5777], ["C", 0.4972, 0.3303, 0.5776], ["C", 0.6647, 0.6661, 0.577], ["C", 0.8311, 0.9979, 0.5779], ["C", 0.6635, 0.1647, 0.5781], ["C", 0.8279, 0.4976, 0.5785], ["C", 0.9989, 0.833, 0.5773], ["C", 0.9972, 0.3328, 0.5772], ["Si", 0.1662, 0.6665, 0.5367], ["Si", 0.3332, 0.9998, 0.537], ["Si", 0.166, 0.1666, 0.5376], ["Si", 0.3326, 0.4991, 0.5366], ["Si", 0.4999, 0.8335, 0.5368], ["Si", 0.4996, 0.3325, 0.537], ["Si", 0.6664, 0.6668, 0.5366], ["Si", 0.8331, 0.9995, 0.537], ["Si", 0.6659, 0.1666, 0.5372], ["Si", 0.8318, 0.4991, 0.5373], ["Si", 1.0, 0.8336, 0.5368], ["Si", 0.9996, 0.3333, 0.5369], ["C", 0.1667, 0.5, 0.5232], ["C", 0.3333, 0.8333, 0.5232], ["C", 0.1667, 1.0, 0.5232], ["C", 0.3333, 0.3333, 0.5232], ["C", 0.5, 0.6667, 0.5232], ["C", 0.5, 0.1667, 0.5232], ["C", 0.6667, 0.5, 0.5232], ["C", 0.8333, 0.8333, 0.5232], ["C", 0.6667, 1.0, 0.5232], ["C", 0.8333, 0.3333, 0.5232], ["C", 0.0, 0.6667, 0.5232], ["C", 0.0, 0.1667, 0.5232], ["Si", 0.1667, 0.5, 0.4824], ["Si", 0.3333, 0.8333, 0.4824], ["Si", 0.1667, 1.0, 0.4824], ["Si", 0.3333, 0.3333, 0.4824], ["Si", 0.5, 0.6667, 0.4824], ["Si", 0.5, 0.1667, 0.4824], ["Si", 0.6667, 0.5, 0.4824], ["Si", 0.8333, 0.8333, 0.4824], ["Si", 0.6667, 1.0, 0.4824], ["Si", 0.8333, 0.3333, 0.4824], ["Si", 0.0, 0.6667, 0.4824], ["Si", 0.0, 0.1667, 0.4824], ["C", 0.1667, 0.6667, 0.4688], ["C", 0.3333, 0.0, 0.4688], ["C", 0.1667, 0.1667, 0.4688], ["C", 0.3333, 0.5, 0.4688], ["C", 0.5, 0.8333, 0.4688], ["C", 0.5, 0.3333, 0.4688], ["C", 0.6667, 0.6667, 0.4688], ["C", 0.8333, 0.0, 0.4688], ["C", 0.6667, 0.1667, 0.4688], ["C", 0.8333, 0.5, 0.4688], ["C", 0.0, 0.8333, 0.4688], ["C", 0.0, 0.3333, 0.4688], ["Si", 0.1667, 0.6667, 0.4281], ["Si", 0.3333, 0.0, 0.4281], ["Si", 0.1667, 0.1667, 0.4281], ["Si", 0.3333, 0.5, 0.4281], ["Si", 0.5, 0.8333, 0.4281], ["Si", 0.5, 0.3333, 0.4281], ["Si", 0.6667, 0.6667, 0.4281], ["Si", 0.8333, 0.0, 0.4281], ["Si", 0.6667, 0.1667, 0.4281], ["Si", 0.8333, 0.5, 0.4281], ["Si", 0.0, 0.8333, 0.4281], ["Si", 0.0, 0.3333, 0.4281], ["C", 1.0, 0.5, 0.4146], ["C", 0.1667, 0.8333, 0.4146], ["C", 0.0, 0.0, 0.4146], ["C", 0.1667, 0.3333, 0.4146], ["C", 0.3333, 0.6667, 0.4146], ["C", 0.3333, 0.1667, 0.4146], ["C", 0.5, 0.5, 0.4146], ["C", 0.6667, 0.8333, 0.4146], ["C", 0.5, 1.0, 0.4146], ["C", 0.6667, 0.3333, 0.4146], ["C", 0.8333, 0.6667, 0.4146], ["C", 0.8333, 0.1667, 0.4146], ["Si", 1.0, 0.5, 0.3738], ["Si", 0.1667, 0.8333, 0.3738], ["Si", 0.0, 0.0, 0.3738], ["Si", 0.1667, 0.3333, 0.3738], ["Si", 0.3333, 0.6667, 0.3738], ["Si", 0.3333, 0.1667, 0.3738], ["Si", 0.5, 0.5, 0.3738], ["Si", 0.6667, 0.8333, 0.3738], ["Si", 0.5, 1.0, 0.3738], ["Si", 0.6667, 0.3333, 0.3738], ["Si", 0.8333, 0.6667, 0.3738], ["Si", 0.8333, 0.1667, 0.3738], ["C", 0.1667, 0.6667, 0.3602], ["C", 0.3333, 0.0, 0.3602], ["C", 0.1667, 0.1667, 0.3602], ["C", 0.3333, 0.5, 0.3602], ["C", 0.5, 0.8333, 0.3602], ["C", 0.5, 0.3333, 0.3602], ["C", 0.6667, 0.6667, 0.3602], ["C", 0.8333, 0.0, 0.3602], ["C", 0.6667, 0.1667, 0.3602], ["C", 0.8333, 0.5, 0.3602], ["C", 0.0, 0.8333, 0.3602], ["C", 0.0, 0.3333, 0.3602], ["H", 0.1667, 0.6667, 0.3371], ["H", 0.3333, 0.0, 0.3371], ["H", 0.1667, 0.1667, 0.3371], ["H", 0.3333, 0.5, 0.3371], ["H", 0.5, 0.8333, 0.3371], ["H", 0.5, 0.3333, 0.3371], ["H", 0.6667, 0.6667, 0.3371], ["H", 0.8333, 0.0, 0.3371], ["H", 0.6667, 0.1667, 0.3371], ["H", 0.8333, 0.5, 0.3371], ["H", 0.0, 0.8333, 0.3371], ["H", 0.0, 0.3333, 0.3371], ["Si", 0.9989, 0.5039, 0.9989], ["Si", 0.1686, 0.8404, 0.9994], ["Si", 0.0044, 0.0066, 0.9994], ["Si", 0.1668, 0.3387, 0.9997], ["Si", 0.3331, 0.6689, 0.9991], ["Si", 0.3379, 0.1721, 0.0011], ["Si", 0.5003, 0.5009, 0.0004], ["Si", 0.6663, 0.832, 0.9992], ["Si", 0.5004, 0.002, 0.0006], ["Si", 0.6681, 0.3358, 0.0012], ["Si", 0.8384, 0.6723, 0.0009], ["Si", 0.8317, 0.1698, 0.0], ["C", 0.1664, 0.6703, 0.0124], ["C", 0.3351, 0.0033, 0.0139], ["C", 0.1689, 0.172, 0.0135], ["C", 0.3342, 0.5028, 0.0131], ["C", 0.501, 0.834, 0.0131], ["C", 0.5025, 0.337, 0.0141], ["C", 0.668, 0.6684, 0.0135], ["C", 0.8338, 0.0018, 0.0122], ["C", 0.6669, 0.1683, 0.0141], ["C", 0.835, 0.5038, 0.0138], ["C", 0.0026, 0.8397, 0.0136], ["C", 0.9989, 0.3366, 0.0132], ["Si", 0.1665, 0.6672, 0.0537], ["Si", 0.3335, 0.0003, 0.0544], ["Si", 0.1668, 0.1675, 0.0542], ["Si", 0.3333, 0.5005, 0.0541], ["Si", 0.5001, 0.8331, 0.054], ["Si", 0.5004, 0.334, 0.0546], ["Si", 0.6667, 0.6671, 0.0543], ["Si", 0.8333, 0.0001, 0.0538], ["Si", 0.6668, 0.1668, 0.0546], ["Si", 0.834, 0.5007, 0.0544], ["Si", 0.0007, 0.8348, 0.0542], ["Si", 0.9997, 0.334, 0.054], ["C", 0.1667, 0.5, 0.0678], ["C", 0.3333, 0.8333, 0.0678], ["C", 0.1667, 1.0, 0.0678], ["C", 0.3333, 0.3333, 0.0678], ["C", 0.5, 0.6667, 0.0678], ["C", 0.5, 0.1667, 0.0678], ["C", 0.6667, 0.5, 0.0678], ["C", 0.8333, 0.8333, 0.0678], ["C", 0.6667, 1.0, 0.0678], ["C", 0.8333, 0.3333, 0.0678], ["C", 0.0, 0.6667, 0.0678], ["C", 0.0, 0.1667, 0.0678], ["Si", 0.1667, 0.5, 0.1086], ["Si", 0.3333, 0.8333, 0.1086], ["Si", 0.1667, 1.0, 0.1086], ["Si", 0.3333, 0.3333, 0.1086], ["Si", 0.5, 0.6667, 0.1086], ["Si", 0.5, 0.1667, 0.1086], ["Si", 0.6667, 0.5, 0.1086], ["Si", 0.8333, 0.8333, 0.1086], ["Si", 0.6667, 1.0, 0.1086], ["Si", 0.8333, 0.3333, 0.1086], ["Si", 0.0, 0.6667, 0.1086], ["Si", 0.0, 0.1667, 0.1086], ["C", 0.1667, 0.6667, 0.1222], ["C", 0.3333, 0.0, 0.1222], ["C", 0.1667, 0.1667, 0.1222], ["C", 0.3333, 0.5, 0.1222], ["C", 0.5, 0.8333, 0.1222], ["C", 0.5, 0.3333, 0.1222], ["C", 0.6667, 0.6667, 0.1222], ["C", 0.8333, 0.0, 0.1222], ["C", 0.6667, 0.1667, 0.1222], ["C", 0.8333, 0.5, 0.1222], ["C", 0.0, 0.8333, 0.1222], ["C", 0.0, 0.3333, 0.1222], ["Si", 0.1667, 0.6667, 0.1629], ["Si", 0.3333, 0.0, 0.1629], ["Si", 0.1667, 0.1667, 0.1629], ["Si", 0.3333, 0.5, 0.1629], ["Si", 0.5, 0.8333, 0.1629], ["Si", 0.5, 0.3333, 0.1629], ["Si", 0.6667, 0.6667, 0.1629], ["Si", 0.8333, 0.0, 0.1629], ["Si", 0.6667, 0.1667, 0.1629], ["Si", 0.8333, 0.5, 0.1629], ["Si", 0.0, 0.8333, 0.1629], ["Si", 0.0, 0.3333, 0.1629], ["C", 1.0, 0.5, 0.1764], ["C", 0.1667, 0.8333, 0.1764], ["C", 0.0, 0.0, 0.1764], ["C", 0.1667, 0.3333, 0.1764], ["C", 0.3333, 0.6667, 0.1764], ["C", 0.3333, 0.1667, 0.1764], ["C", 0.5, 0.5, 0.1764], ["C", 0.6667, 0.8333, 0.1764], ["C", 0.5, 1.0, 0.1764], ["C", 0.6667, 0.3333, 0.1764], ["C", 0.8333, 0.6667, 0.1764], ["C", 0.8333, 0.1667, 0.1764], ["Si", 1.0, 0.5, 0.2172], ["Si", 0.1667, 0.8333, 0.2172], ["Si", 0.0, 0.0, 0.2172], ["Si", 0.1667, 0.3333, 0.2172], ["Si", 0.3333, 0.6667, 0.2172], ["Si", 0.3333, 0.1667, 0.2172], ["Si", 0.5, 0.5, 0.2172], ["Si", 0.6667, 0.8333, 0.2172], ["Si", 0.5, 1.0, 0.2172], ["Si", 0.6667, 0.3333, 0.2172], ["Si", 0.8333, 0.6667, 0.2172], ["Si", 0.8333, 0.1667, 0.2172], ["C", 0.1667, 0.6667, 0.2308], ["C", 0.3333, 0.0, 0.2308], ["C", 0.1667, 0.1667, 0.2308], ["C", 0.3333, 0.5, 0.2308], ["C", 0.5, 0.8333, 0.2308], ["C", 0.5, 0.3333, 0.2308], ["C", 0.6667, 0.6667, 0.2308], ["C", 0.8333, 0.0, 0.2308], ["C", 0.6667, 0.1667, 0.2308], ["C", 0.8333, 0.5, 0.2308], ["C", 0.0, 0.8333, 0.2308], ["C", 0.0, 0.3333, 0.2308], ["H", 0.1667, 0.6667, 0.2539], ["H", 0.3333, 0.0, 0.2539], ["H", 0.1667, 0.1667, 0.2539], ["H", 0.3333, 0.5, 0.2539], ["H", 0.5, 0.8333, 0.2539], ["H", 0.5, 0.3333, 0.2539], ["H", 0.6667, 0.6667, 0.2539], ["H", 0.8333, 0.0, 0.2539], ["H", 0.6667, 0.1667, 0.2539], ["H", 0.8333, 0.5, 0.2539], ["H", 0.0, 0.8333, 0.2539], ["H", 0.0, 0.3333, 0.2539], ["O", 0.8328, 0.1581, 0.626], ["O", 0.4653, 0.833, 0.7335], ["O", 0.6369, 0.1389, 0.7504], ["Zr", 0.439, 0.805, 0.6584], ["O", 0.739, 0.4932, 0.9145], ["O", 0.4621, 0.0266, 0.7953], ["O", 0.4993, 0.6459, 0.6768], ["Zr", 0.2268, 0.3123, 0.8739], ["O", 0.3655, 0.2142, 0.6866], ["Zr", 0.4818, 0.1603, 0.6551], ["O", 0.949, 0.0982, 0.6891], ["O", 0.8438, 0.6817, 0.9656], ["Zr", 0.7149, 0.7818, 0.8214], ["Zr", 0.5903, 0.7617, 0.7546], ["O", 0.1694, 0.8632, 0.9646], ["O", 0.8229, 0.8245, 0.6747], ["O", 0.7506, 0.9682, 0.7319], ["Zr", 0.0088, 0.188, 0.9363], ["O", 0.2507, 0.687, 0.6751], ["Zr", 0.5727, 0.1671, 0.8313], ["O", 0.3384, 0.1564, 0.6267], ["O", 0.4087, 0.7102, 0.7821], ["O", 0.1082, 0.4711, 0.7956], ["Ta", 0.2739, 0.8627, 0.8779], ["O", 0.5234, 0.8583, 0.9028], ["Zr", 0.659, 0.5076, 0.874], ["O", 0.1903, 0.7132, 0.9085], ["O", 0.324, 0.6628, 0.964], ["O", 0.6598, 0.8276, 0.6274], ["O", 0.1629, 0.1792, 0.912], ["O", 0.0324, 0.0242, 0.742], ["Zr", 0.1782, 0.5593, 0.9326], ["O", 0.7849, 0.6522, 0.8431], ["Zr", 0.063, 0.2889, 0.7085], ["O", 0.1373, 0.6509, 0.7452], ["O", 0.2721, 0.1293, 0.7814], ["O", 0.2014, 0.1605, 0.8413], ["O", 0.6525, 0.2238, 0.6875], ["O", 0.81, 0.4673, 0.7347], ["O", 0.5035, 0.3132, 0.7395], ["O", 0.3022, 0.0047, 0.9063], ["O", 0.6233, 0.4759, 0.6832], ["O", 0.4457, 0.4426, 0.8717], ["O", 0.6762, 0.335, 0.9662], ["O", 0.8738, 0.582, 0.7863], ["Zr", 0.9738, 0.4849, 0.7655], ["Zr", 0.988, 0.6883, 0.8243], ["O", 0.0785, 0.9302, 0.695], ["O", 0.3428, 0.002, 0.7399], ["O", 0.6477, 0.9528, 0.6774], ["Zr", 0.2084, 0.0323, 0.9395], ["O", 0.1622, 0.3549, 0.6268], ["Ta", 0.4753, 0.1691, 0.7682], ["O", 0.9724, 0.8878, 0.811], ["O", 0.3447, 0.1763, 0.9658], ["O", 0.2022, 0.4321, 0.8425], ["O", 0.9901, 0.2131, 0.8671], ["O", 0.6183, 0.3271, 0.8577], ["O", 0.4882, 0.9893, 0.6276], ["O", 0.8299, 0.2881, 0.7936], ["Zr", 0.29, 0.6247, 0.8188], ["Zr", 0.4646, 0.6705, 0.8794], ["O", 0.5017, 0.6639, 0.8353], ["O", 0.001, 0.5044, 0.6257], ["Zr", 0.8133, 0.1252, 0.7702], ["O", 0.9698, 0.5104, 0.842], ["O", 0.4355, 0.0141, 0.8564], ["O", 0.5849, 0.3244, 0.7936], ["O", 0.5073, 0.9988, 0.9655], ["Ta", 0.1145, 0.0842, 0.8065], ["O", 0.8323, 0.6816, 0.626], ["Zr", 0.9762, 0.3342, 0.8297], ["O", 0.8253, 0.1672, 0.964], ["Zr", 0.805, 0.4374, 0.6923], ["O", 0.1905, 0.7475, 0.8035], ["O", 0.3204, 0.7248, 0.8582], ["O", 0.7129, 0.9192, 0.7886], ["O", 0.4166, 0.9739, 0.6812], ["O", 0.2891, 0.5107, 0.9021], ["O", 0.1547, 0.343, 0.9645], ["Zr", 0.2357, 0.0925, 0.7191], ["O", 0.9285, 0.6308, 0.6754], ["O", 0.9824, 0.9816, 0.6281], ["O", 0.6966, 0.1646, 0.9116], ["O", 0.5135, 0.5592, 0.7371], ["O", 0.9927, 0.3592, 0.9191], ["Zr", 0.7838, 0.0727, 0.8775], ["O", 0.3291, 0.6609, 0.6249], ["Zr", 0.6498, 0.6305, 0.6543], ["Zr", 0.8255, 0.0106, 0.652], ["O", 0.832, 0.0179, 0.9173], ["O", 0.1124, 0.8264, 0.8578], ["O", 0.6443, 0.3098, 0.6283], ["O", 0.1564, 0.8326, 0.6262], ["O", 0.7271, 0.894, 0.857], ["Zr", 0.4205, 0.4332, 0.7018], ["O", 0.0228, 0.0281, 0.9635], ["O", 0.7541, 0.1722, 0.8428], ["O", 0.6388, 0.6417, 0.7867], ["O", 0.9574, 0.2956, 0.7441], ["O", 0.2354, 0.4202, 0.6842], ["Zr", 0.1436, 0.5015, 0.6534], ["O", 0.9733, 0.3919, 0.6853], ["O", 0.5083, 0.5034, 0.9648], ["O", 0.9969, 0.1659, 0.7995], ["O", 0.5094, 0.5043, 0.6249], ["O", 0.6369, 0.6692, 0.901], ["O", 0.9912, 0.5018, 0.963], ["Ta", 0.8889, 0.907, 0.7156], ["Zr", 0.6691, 0.5089, 0.7606], ["Zr", 0.6308, 0.9746, 0.9368], ["O", 0.2374, 0.282, 0.727], ["Zr", 0.6747, 0.6298, 0.9412], ["O", 0.7842, 0.7366, 0.7365], ["Zr", 0.8023, 0.3551, 0.9336], ["Zr", 0.3048, 0.8101, 0.7631], ["O", 0.6631, 0.8205, 0.9628], ["Zr", 0.0119, 0.814, 0.6553], ["Zr", 0.5787, 0.0295, 0.7103]]}, "structure_after_r2scan": {"lattice_angstrom": [[9.228, 5.328, 0.0], [-9.228, 5.328, 0.0], [0.0, 0.0, 46.371]], "sites_fractional": [["Si", 0.9981, 0.4987, 0.591], ["Si", 0.1666, 0.8319, 0.5905], ["Si", 0.9987, 0.997, 0.5917], ["Si", 0.1652, 0.3348, 0.592], ["Si", 0.332, 0.6633, 0.5894], ["Si", 0.3328, 0.1643, 0.5917], ["Si", 0.4989, 0.497, 0.5901], ["Si", 0.6644, 0.8303, 0.5908], ["Si", 0.4978, 0.9972, 0.5914], ["Si", 0.6627, 0.3291, 0.5926], ["Si", 0.8331, 0.6671, 0.5903], ["Si", 0.833, 0.1665, 0.5906], ["C", 0.1657, 0.6653, 0.5771], ["C", 0.3328, 0.9983, 0.5774], ["C", 0.1651, 0.1656, 0.5792], ["C", 0.3326, 0.4976, 0.577], ["C", 0.4994, 0.8321, 0.5777], ["C", 0.4986, 0.3305, 0.5775], ["C", 0.6661, 0.6661, 0.5771], ["C", 0.8323, 0.9978, 0.5779], ["C", 0.665, 0.1645, 0.5781], ["C", 0.83, 0.4977, 0.5785], ["C", 0.0001, 0.8329, 0.5772], ["C", 0.9983, 0.3323, 0.5773], ["Si", 0.1663, 0.6664, 0.5366], ["Si", 0.3334, 0.9997, 0.5368], ["Si", 0.1663, 0.1665, 0.5375], ["Si", 0.3329, 0.4991, 0.5366], ["Si", 0.5001, 0.8334, 0.5367], ["Si", 0.4998, 0.3325, 0.537], ["Si", 0.6666, 0.6668, 0.5366], ["Si", 0.8332, 0.9994, 0.5369], ["Si", 0.6662, 0.1665, 0.5371], ["Si", 0.8322, 0.499, 0.5372], ["Si", 0.0001, 0.8335, 0.5367], ["Si", 0.9997, 0.3331, 0.5369], ["C", 0.1667, 0.5, 0.5232], ["C", 0.3333, 0.8333, 0.5232], ["C", 0.1667, 1.0, 0.5232], ["C", 0.3333, 0.3333, 0.5232], ["C", 0.5, 0.6667, 0.5232], ["C", 0.5, 0.1667, 0.5232], ["C", 0.6667, 0.5, 0.5232], ["C", 0.8333, 0.8333, 0.5232], ["C", 0.6667, 1.0, 0.5232], ["C", 0.8333, 0.3333, 0.5232], ["C", 0.0, 0.6667, 0.5232], ["C", 0.0, 0.1667, 0.5232], ["Si", 0.1667, 0.5, 0.4824], ["Si", 0.3333, 0.8333, 0.4824], ["Si", 0.1667, 1.0, 0.4824], ["Si", 0.3333, 0.3333, 0.4824], ["Si", 0.5, 0.6667, 0.4824], ["Si", 0.5, 0.1667, 0.4824], ["Si", 0.6667, 0.5, 0.4824], ["Si", 0.8333, 0.8333, 0.4824], ["Si", 0.6667, 1.0, 0.4824], ["Si", 0.8333, 0.3333, 0.4824], ["Si", 0.0, 0.6667, 0.4824], ["Si", 0.0, 0.1667, 0.4824], ["C", 0.1667, 0.6667, 0.4688], ["C", 0.3333, 0.0, 0.4688], ["C", 0.1667, 0.1667, 0.4688], ["C", 0.3333, 0.5, 0.4688], ["C", 0.5, 0.8333, 0.4688], ["C", 0.5, 0.3333, 0.4688], ["C", 0.6667, 0.6667, 0.4688], ["C", 0.8333, 0.0, 0.4688], ["C", 0.6667, 0.1667, 0.4688], ["C", 0.8333, 0.5, 0.4688], ["C", 0.0, 0.8333, 0.4688], ["C", 0.0, 0.3333, 0.4688], ["Si", 0.1667, 0.6667, 0.4281], ["Si", 0.3333, 0.0, 0.4281], ["Si", 0.1667, 0.1667, 0.4281], ["Si", 0.3333, 0.5, 0.4281], ["Si", 0.5, 0.8333, 0.4281], ["Si", 0.5, 0.3333, 0.4281], ["Si", 0.6667, 0.6667, 0.4281], ["Si", 0.8333, 0.0, 0.4281], ["Si", 0.6667, 0.1667, 0.4281], ["Si", 0.8333, 0.5, 0.4281], ["Si", 0.0, 0.8333, 0.4281], ["Si", 0.0, 0.3333, 0.4281], ["C", 1.0, 0.5, 0.4146], ["C", 0.1667, 0.8333, 0.4146], ["C", 0.0, 0.0, 0.4146], ["C", 0.1667, 0.3333, 0.4146], ["C", 0.3333, 0.6667, 0.4146], ["C", 0.3333, 0.1667, 0.4146], ["C", 0.5, 0.5, 0.4146], ["C", 0.6667, 0.8333, 0.4146], ["C", 0.5, 1.0, 0.4146], ["C", 0.6667, 0.3333, 0.4146], ["C", 0.8333, 0.6667, 0.4146], ["C", 0.8333, 0.1667, 0.4146], ["Si", 1.0, 0.5, 0.3738], ["Si", 0.1667, 0.8333, 0.3738], ["Si", 0.0, 0.0, 0.3738], ["Si", 0.1667, 0.3333, 0.3738], ["Si", 0.3333, 0.6667, 0.3738], ["Si", 0.3333, 0.1667, 0.3738], ["Si", 0.5, 0.5, 0.3738], ["Si", 0.6667, 0.8333, 0.3738], ["Si", 0.5, 1.0, 0.3738], ["Si", 0.6667, 0.3333, 0.3738], ["Si", 0.8333, 0.6667, 0.3738], ["Si", 0.8333, 0.1667, 0.3738], ["C", 0.1667, 0.6667, 0.3602], ["C", 0.3333, 0.0, 0.3602], ["C", 0.1667, 0.1667, 0.3602], ["C", 0.3333, 0.5, 0.3602], ["C", 0.5, 0.8333, 0.3602], ["C", 0.5, 0.3333, 0.3602], ["C", 0.6667, 0.6667, 0.3602], ["C", 0.8333, 0.0, 0.3602], ["C", 0.6667, 0.1667, 0.3602], ["C", 0.8333, 0.5, 0.3602], ["C", 0.0, 0.8333, 0.3602], ["C", 0.0, 0.3333, 0.3602], ["H", 0.1667, 0.6667, 0.3371], ["H", 0.3333, 0.0, 0.3371], ["H", 0.1667, 0.1667, 0.3371], ["H", 0.3333, 0.5, 0.3371], ["H", 0.5, 0.8333, 0.3371], ["H", 0.5, 0.3333, 0.3371], ["H", 0.6667, 0.6667, 0.3371], ["H", 0.8333, 0.0, 0.3371], ["H", 0.6667, 0.1667, 0.3371], ["H", 0.8333, 0.5, 0.3371], ["H", 0.0, 0.8333, 0.3371], ["H", 0.0, 0.3333, 0.3371], ["Si", 0.9977, 0.501, 0.999], ["Si", 0.1677, 0.8375, 0.9995], ["Si", 0.0037, 0.0038, 0.9997], ["Si", 0.1663, 0.3365, 0.9998], ["Si", 0.3322, 0.6665, 0.9993], ["Si", 0.3368, 0.1696, 0.0009], ["Si", 0.4999, 0.4991, 0.0004], ["Si", 0.6657, 0.8299, 0.9992], ["Si", 0.5002, 0.9999, 0.0004], ["Si", 0.6671, 0.3336, 0.0011], ["Si", 0.8372, 0.6698, 0.0009], ["Si", 0.8309, 0.1672, 0.0001], ["C", 0.1656, 0.668, 0.0124], ["C", 0.3348, 0.0013, 0.0137], ["C", 0.1686, 0.1702, 0.0134], ["C", 0.3338, 0.5009, 0.0131], ["C", 0.5003, 0.8322, 0.013], ["C", 0.5015, 0.3349, 0.014], ["C", 0.6674, 0.6666, 0.0135], ["C", 0.8332, 0.9997, 0.0122], ["C", 0.6662, 0.1666, 0.014], ["C", 0.8341, 0.5017, 0.0137], ["C", 0.0018, 0.8371, 0.0136], ["C", 0.9984, 0.3343, 0.0131], ["Si", 0.1662, 0.6668, 0.0537], ["Si", 0.3335, 0.9999, 0.0543], ["Si", 0.1669, 0.1673, 0.0542], ["Si", 0.3333, 0.5, 0.0541], ["Si", 0.5, 0.8327, 0.054], ["Si", 0.5002, 0.3335, 0.0545], ["Si", 0.6666, 0.6667, 0.0543], ["Si", 0.8332, 0.9996, 0.0538], ["Si", 0.6666, 0.1665, 0.0545], ["Si", 0.8338, 0.5003, 0.0543], ["Si", 0.0004, 0.8342, 0.0543], ["Si", 0.9995, 0.3335, 0.054], ["C", 0.1667, 0.5, 0.0678], ["C", 0.3333, 0.8333, 0.0678], ["C", 0.1667, 1.0, 0.0678], ["C", 0.3333, 0.3333, 0.0678], ["C", 0.5, 0.6667, 0.0678], ["C", 0.5, 0.1667, 0.0678], ["C", 0.6667, 0.5, 0.0678], ["C", 0.8333, 0.8333, 0.0678], ["C", 0.6667, 1.0, 0.0678], ["C", 0.8333, 0.3333, 0.0678], ["C", 0.0, 0.6667, 0.0678], ["C", 0.0, 0.1667, 0.0678], ["Si", 0.1667, 0.5, 0.1086], ["Si", 0.3333, 0.8333, 0.1086], ["Si", 0.1667, 1.0, 0.1086], ["Si", 0.3333, 0.3333, 0.1086], ["Si", 0.5, 0.6667, 0.1086], ["Si", 0.5, 0.1667, 0.1086], ["Si", 0.6667, 0.5, 0.1086], ["Si", 0.8333, 0.8333, 0.1086], ["Si", 0.6667, 1.0, 0.1086], ["Si", 0.8333, 0.3333, 0.1086], ["Si", 0.0, 0.6667, 0.1086], ["Si", 0.0, 0.1667, 0.1086], ["C", 0.1667, 0.6667, 0.1222], ["C", 0.3333, 0.0, 0.1222], ["C", 0.1667, 0.1667, 0.1222], ["C", 0.3333, 0.5, 0.1222], ["C", 0.5, 0.8333, 0.1222], ["C", 0.5, 0.3333, 0.1222], ["C", 0.6667, 0.6667, 0.1222], ["C", 0.8333, 0.0, 0.1222], ["C", 0.6667, 0.1667, 0.1222], ["C", 0.8333, 0.5, 0.1222], ["C", 0.0, 0.8333, 0.1222], ["C", 0.0, 0.3333, 0.1222], ["Si", 0.1667, 0.6667, 0.1629], ["Si", 0.3333, 0.0, 0.1629], ["Si", 0.1667, 0.1667, 0.1629], ["Si", 0.3333, 0.5, 0.1629], ["Si", 0.5, 0.8333, 0.1629], ["Si", 0.5, 0.3333, 0.1629], ["Si", 0.6667, 0.6667, 0.1629], ["Si", 0.8333, 0.0, 0.1629], ["Si", 0.6667, 0.1667, 0.1629], ["Si", 0.8333, 0.5, 0.1629], ["Si", 0.0, 0.8333, 0.1629], ["Si", 0.0, 0.3333, 0.1629], ["C", 1.0, 0.5, 0.1764], ["C", 0.1667, 0.8333, 0.1764], ["C", 0.0, 0.0, 0.1764], ["C", 0.1667, 0.3333, 0.1764], ["C", 0.3333, 0.6667, 0.1764], ["C", 0.3333, 0.1667, 0.1764], ["C", 0.5, 0.5, 0.1764], ["C", 0.6667, 0.8333, 0.1764], ["C", 0.5, 1.0, 0.1764], ["C", 0.6667, 0.3333, 0.1764], ["C", 0.8333, 0.6667, 0.1764], ["C", 0.8333, 0.1667, 0.1764], ["Si", 1.0, 0.5, 0.2172], ["Si", 0.1667, 0.8333, 0.2172], ["Si", 0.0, 0.0, 0.2172], ["Si", 0.1667, 0.3333, 0.2172], ["Si", 0.3333, 0.6667, 0.2172], ["Si", 0.3333, 0.1667, 0.2172], ["Si", 0.5, 0.5, 0.2172], ["Si", 0.6667, 0.8333, 0.2172], ["Si", 0.5, 1.0, 0.2172], ["Si", 0.6667, 0.3333, 0.2172], ["Si", 0.8333, 0.6667, 0.2172], ["Si", 0.8333, 0.1667, 0.2172], ["C", 0.1667, 0.6667, 0.2308], ["C", 0.3333, 0.0, 0.2308], ["C", 0.1667, 0.1667, 0.2308], ["C", 0.3333, 0.5, 0.2308], ["C", 0.5, 0.8333, 0.2308], ["C", 0.5, 0.3333, 0.2308], ["C", 0.6667, 0.6667, 0.2308], ["C", 0.8333, 0.0, 0.2308], ["C", 0.6667, 0.1667, 0.2308], ["C", 0.8333, 0.5, 0.2308], ["C", 0.0, 0.8333, 0.2308], ["C", 0.0, 0.3333, 0.2308], ["H", 0.1667, 0.6667, 0.2539], ["H", 0.3333, 0.0, 0.2539], ["H", 0.1667, 0.1667, 0.2539], ["H", 0.3333, 0.5, 0.2539], ["H", 0.5, 0.8333, 0.2539], ["H", 0.5, 0.3333, 0.2539], ["H", 0.6667, 0.6667, 0.2539], ["H", 0.8333, 0.0, 0.2539], ["H", 0.6667, 0.1667, 0.2539], ["H", 0.8333, 0.5, 0.2539], ["H", 0.0, 0.8333, 0.2539], ["H", 0.0, 0.3333, 0.2539], ["O", 0.834, 0.1566, 0.6261], ["O", 0.4768, 0.8374, 0.7348], ["O", 0.6502, 0.1419, 0.7508], ["Zr", 0.4444, 0.8063, 0.6582], ["O", 0.7391, 0.4869, 0.9141], ["O", 0.4691, 0.0266, 0.7953], ["O", 0.5049, 0.6463, 0.6765], ["Zr", 0.2285, 0.301, 0.8739], ["O", 0.3765, 0.2168, 0.6865], ["Zr", 0.4879, 0.1612, 0.654], ["O", 0.954, 0.0976, 0.6892], ["O", 0.8425, 0.6772, 0.9655], ["Zr", 0.7234, 0.7817, 0.8222], ["Zr", 0.601, 0.7643, 0.7551], ["O", 0.1681, 0.8576, 0.9646], ["O", 0.8276, 0.8244, 0.675], ["O", 0.7619, 0.9671, 0.7321], ["Zr", 0.0064, 0.1793, 0.9371], ["O", 0.2583, 0.6869, 0.6753], ["Zr", 0.5739, 0.1588, 0.8324], ["O", 0.342, 0.1564, 0.6267], ["O", 0.4232, 0.7162, 0.7832], ["O", 0.1229, 0.4731, 0.7954], ["Ta", 0.2822, 0.8536, 0.88], ["O", 0.5079, 0.8391, 0.9042], ["Zr", 0.6623, 0.5045, 0.8738], ["O", 0.188, 0.7021, 0.9093], ["O", 0.3222, 0.6579, 0.9641], ["O", 0.662, 0.8279, 0.6275], ["O", 0.1575, 0.1672, 0.912], ["O", 0.0449, 0.0222, 0.7418], ["Zr", 0.174, 0.5469, 0.934], ["O", 0.7948, 0.6524, 0.8434], ["Zr", 0.0737, 0.2899, 0.7078], ["O", 0.1526, 0.6602, 0.747], ["O", 0.2877, 0.1324, 0.7806], ["O", 0.2124, 0.1565, 0.8408], ["O", 0.6591, 0.2245, 0.6876], ["O", 0.8265, 0.4715, 0.7343], ["O", 0.5236, 0.3235, 0.74], ["O", 0.3084, 0.9989, 0.9072], ["O", 0.6318, 0.478, 0.6831], ["O", 0.4469, 0.4374, 0.8733], ["O", 0.6737, 0.3326, 0.966], ["O", 0.888, 0.5839, 0.7862], ["Zr", 0.9876, 0.4876, 0.765], ["Zr", 0.9998, 0.6902, 0.8248], ["O", 0.0865, 0.9325, 0.6941], ["O", 0.3621, 0.0097, 0.7392], ["O", 0.6514, 0.9528, 0.6778], ["Zr", 0.2079, 0.0254, 0.9397], ["O", 0.1643, 0.3529, 0.6267], ["Ta", 0.4946, 0.1775, 0.768], ["O", 0.9907, 0.8875, 0.8104], ["O", 0.3419, 0.1717, 0.9656], ["O", 0.2154, 0.4296, 0.8424], ["O", 0.0004, 0.2158, 0.8665], ["O", 0.6085, 0.3208, 0.8571], ["O", 0.4917, 0.9903, 0.6273], ["O", 0.8475, 0.2902, 0.7929], ["Zr", 0.3006, 0.6234, 0.8191], ["Zr", 0.4551, 0.6516, 0.8809], ["O", 0.5145, 0.6658, 0.8372], ["O", 0.0051, 0.5044, 0.6259], ["Zr", 0.828, 0.1261, 0.7698], ["O", 0.9805, 0.5096, 0.8419], ["O", 0.4501, 0.0013, 0.858], ["O", 0.6013, 0.3262, 0.7941], ["O", 0.5076, 0.9953, 0.9653], ["Ta", 0.1284, 0.084, 0.8055], ["O", 0.8353, 0.6818, 0.6259], ["Zr", 0.9884, 0.3361, 0.8291], ["O", 0.8241, 0.1631, 0.964], ["Zr", 0.8148, 0.4381, 0.6917], ["O", 0.2029, 0.7486, 0.8048], ["O", 0.3194, 0.7112, 0.8592], ["O", 0.7266, 0.9217, 0.7889], ["O", 0.421, 0.9747, 0.6812], ["O", 0.2795, 0.4931, 0.903], ["O", 0.154, 0.3403, 0.9643], ["Zr", 0.2463, 0.0909, 0.7183], ["O", 0.9354, 0.6319, 0.675], ["O", 0.984, 0.981, 0.6279], ["O", 0.6917, 0.1558, 0.9115], ["O", 0.5242, 0.5648, 0.7368], ["O", 0.9864, 0.3476, 0.9192], ["Zr", 0.7952, 0.0807, 0.8774], ["O", 0.332, 0.6611, 0.6249], ["Zr", 0.6538, 0.63, 0.6538], ["Zr", 0.829, 0.0107, 0.6519], ["O", 0.8298, 0.0132, 0.9169], ["O", 0.1242, 0.8233, 0.8591], ["O", 0.6483, 0.3115, 0.628], ["O", 0.1595, 0.8319, 0.6259], ["O", 0.752, 0.9111, 0.8555], ["Zr", 0.4301, 0.4355, 0.7017], ["O", 0.0215, 0.023, 0.9637], ["O", 0.7648, 0.183, 0.8431], ["O", 0.6499, 0.6436, 0.7869], ["O", 0.9728, 0.2988, 0.7439], ["O", 0.245, 0.4214, 0.6838], ["Zr", 0.1513, 0.5022, 0.6525], ["O", 0.9819, 0.3917, 0.685], ["O", 0.5092, 0.5017, 0.9647], ["O", 0.0115, 0.1663, 0.7989], ["O", 0.5122, 0.5038, 0.625], ["O", 0.6397, 0.6661, 0.9006], ["O", 0.9891, 0.4954, 0.9631], ["Ta", 0.8985, 0.9075, 0.7155], ["Zr", 0.6875, 0.5186, 0.7599], ["Zr", 0.6258, 0.9653, 0.9365], ["O", 0.2482, 0.2807, 0.7264], ["Zr", 0.6752, 0.625, 0.9411], ["O", 0.7972, 0.7365, 0.7367], ["Zr", 0.798, 0.3457, 0.9338], ["Zr", 0.3215, 0.8198, 0.7648], ["O", 0.6626, 0.8174, 0.9628], ["Zr", 0.0161, 0.8149, 0.6545], ["Zr", 0.5815, 0.0312, 0.7101]]}, "definitions": "The barrier for holes is the channel's valence edge less the insulator's, and that for electrons is the insulator's conduction edge less the channel's. By our own rule, the glass's valence edge passes over one filled level for every 20 anions, which in oxides usually puts it 0.2 to 0.7 eV under the highest, and with nitrogen can put it further. Its conduction edge passes over up to as many empty levels that are spread over fewer than ten atoms.", "run_times": ["r²SCAN and HSE06 on the channel's crystal (8 atoms): 8 s on 16 vCPUs (Intel Xeon).", "melt, quench and vibrations of the glass with PET-MAD, 6 runs (107 atoms): 2,308 to 2,404 s each on 4 vCPUs (AMD EPYC).", "r²SCAN relaxation of the glass in the DFT code, 6 runs (107 atoms): 113 to 614 s each on 16 vCPUs (AMD EPYC, Intel Xeon).", "levels of the glass in the DFT code, once with HSE06 and twice with dielectric-dependent PBE0, 6 runs (107 atoms): 336 to 632 s each on 16 vCPUs (AMD EPYC, Intel Xeon).", "melt and quench of the insulator on the channel with PET-MAD, 10 runs (287 atoms): 850 to 3,251 s each on 16 vCPUs (AMD EPYC, Intel Xeon).", "r²SCAN relaxation of the stack in the DFT code, 10 runs (383 atoms): 205 to 631 s each on 16 vCPUs (AMD EPYC, Intel Xeon)."]}